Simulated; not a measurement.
{"material": "amorphous SiO₂/largely crystalline HfO₂ with an oxide layer of 50% Ac and 50% Ge", "family": "dipole layers between amorphous silica and largely crystalline hafnia", "design": {"dopant": "Ge", "codopant": "Ac", "share": 50}, "added_cations_1e14_per_cm2": {"Ac": 3.63, "Ge": 3.63}, "method": "Learned potentials made this structure. NEP89 quenched the two films, and PET-MAD relaxed them, and then, with every mass set to 25 u, melted the middle of the stack at 5000 K, held it at 3200 K for 4.5 ps, cooled it to 1400 K in 9 ps and then to 100 K, and relaxed it. r²SCAN at 500 eV (PAW, Γ point, dipole correction) then relaxed it for up to 12 steps, towards 0.12 eV/Å. Atoms tagged 0 stayed where the potentials put them, and those tagged 2 moved as one body. The undoped stacks' and crystalline oxides' values were calculated beforehand in the DFT code, with the same PAW files. A threshold shift is the vacuum step of a blank, which is the same stack with a layer of HfO₂, less this stack's.", "check_against_measurements": "This method missed its check: for six elements, differences between mean shifts were 0.32 V off, where 0.25 was allowed and predicting no change gives 0.44. That supports a large change's direction, and not its size. The other quantities are unchecked. No measured shift was compared for Ac. No measured shift was compared for Ge.", "limits": "There is no silicon channel, gate metal or fixed charge, and the layer was put at the interface by hand. The potentials have no explicit long-range electrostatics. PET-MAD's energies favour large dipoles more than r²SCAN's do, so it probably exaggerates differences between layers. The slab's free faces can set its gap. The melt's height is fixed by an assumed volume for each oxide, which the added thickness mostly repeats.", "note": "This is one small glass. Its step scatters from glass to glass by 0.6 to 1.2 V, depending on the layer, so only the mean of many is a prediction. A state's shares are as the DFT code divides it among the atoms, and another division would give other shares.", "zero_of_the_shifts": "The blank only adds HfO₂ to HfO₂, which should shift nothing, yet its vacuum step lies 0.26 ± 0.05 V from that of the stack with no layer, for an unknown cause. So the zero of these shifts is unsure by about that much, and those from the blank were mostly more negative than the measured ones.", "threshold_shift_of_all_cells_V": {"mean": -0.442, "standard_error": 0.082, "cells": 124, "mean_from_the_stack_with_no_layer": -0.177}, "r2SCAN": {"vacuum_step_hafnia_less_silica_eV": -0.168, "slab_gap_eV": 3.613, "highest_filled_state_shares": {"O": 0.96, "Si": 0.0, "Hf": 0.04, "Ac": 0.0, "Ge": 0.0}, "lowest_empty_state_shares": {"O": 0.65, "Si": 0.1, "Hf": 0.03, "Ac": 0.08, "Ge": 0.14}, "threshold_shift_V": -1.45, "largest_force_left_eV_per_angstrom": 0.082, "dopants": {"Ac": {"effective_coordination_number": 5.5, "oxygen_bond_angstrom": 2.51, "share_of_its_oxygens_on_Si": 0.4, "share_of_its_oxygens_on_Hf": 0.7}, "Ge": {"effective_coordination_number": 3.97, "oxygen_bond_angstrom": 1.756, "share_of_its_oxygens_on_Si": 0.46, "share_of_its_oxygens_on_Hf": 0.23}}, "Si_O_Si_bridges": 42, "oxygens_on_one_Si": 12, "O_O_bonds": 0}, "structure_from_the_learned_potentials": {"cell_angstrom": [10.5, 10.5, 30.0], "elements": "O O O O O O Si Si O Si Si O Si Si O O O Si O O O O O Si O Si O O O O O O Si O O Si Si Si O Si O O O O Si O O O Si O O Si Si Si O Si O O O Si O Si O O O Si O O O Si O O O Hf O Hf O O Hf O O O O O Hf Hf O O O O O O Hf O Hf O O O O Hf O O O O O O Hf Hf Hf Hf O O Hf O O O Hf Hf O O O Hf O O O Hf Hf Hf O Hf O O O Hf Hf O O Hf O O O O O Hf O O Ac O O O Ac O Ge Ge Ac Ge O O O O O Ac O O O Ge", "tags": "0100101101011100000011111000011001011101100101010000111000100011111111112112211222121222121121121111222111121211222221222121222221211211121121111111111111111111111111", "positions_angstrom": [[6.141, 8.973, 7.631], [8.835, 2.798, 18.865], [9.391, 1.949, 9.39], [10.166, 5.298, 6.584], [1.026, 7.562, 10.085], [6.963, 2.756, 8.743], [8.34, 3.184, 9.475], [0.288, 9.988, 14.405], [1.742, 6.793, 5.812], [4.418, 8.685, 10.784], [8.683, 5.002, 7.191], [8.922, 0.205, 11.455], [6.35, 4.227, 14.687], [6.417, 3.141, 11.719], [5.403, 3.307, 6.785], [3.148, 7.397, 7.989], [1.824, 9.548, 8.314], [3.17, 6.574, 6.585], [3.683, 3.306, 8.763], [4.172, 9.455, 9.38], [5.318, 7.49, 10.253], [5.928, 1.581, 11.944], [7.698, 6.853, 9.491], [3.545, 3.831, 10.368], [3.14, 7.92, 11.43], [0.199, 6.823, 6.335], [8.494, 9.266, 6.907], [4.538, 7.1, 5.856], [6.724, 8.22, 5.335], [0.24, 3.547, 12.593], [9.925, 4.336, 16.919], [7.877, 6.436, 6.969], [0.592, 8.653, 8.901], [7.69, 4.726, 15.5], [10.077, 9.801, 9.384], [9.035, 0.406, 9.851], [2.13, 6.727, 10.977], [5.817, 0.227, 12.878], [7.638, 0.006, 9.145], [8.096, 6.661, 11.082], [5.102, 3.843, 11.048], [3.407, 5.007, 6.836], [8.854, 4.558, 8.764], [2.804, 2.922, 11.445], [5.357, 8.448, 6.274], [8.588, 5.479, 18.959], [4.016, 9.436, 6.616], [1.71, 2.773, 14.714], [8.147, 7.855, 6.125], [7.968, 3.675, 6.505], [6.979, 1.038, 6.797], [7.304, 10.127, 7.618], [0.368, 2.544, 13.874], [6.167, 6.244, 9.781], [7.272, 10.124, 13.307], [4.506, 4.257, 7.752], [0.11, 7.644, 7.737], [5.345, 5.358, 8.665], [1.79, 9.4, 14.52], [3.329, 9.028, 8.064], [9.567, 7.525, 5.357], [6.842, 2.643, 7.133], [7.855, 3.273, 11.011], [9.739, 9.096, 13.503], [5.045, 9.656, 11.922], [8.525, 9.505, 12.473], [2.912, 5.396, 10.362], [10.096, 9.985, 15.877], [6.74, 5.732, 11.293], [9.328, 4.431, 15.46], [0.261, 0.94, 13.651], [9.572, 2.939, 14.803], [10.25, 3.634, 24.663], [6.966, 9.483, 19.127], [1.294, 0.201, 18.94], [10.248, 10.324, 23.137], [4.998, 9.206, 22.85], [6.576, 7.791, 20.13], [4.927, 6.526, 20.51], [4.998, 6.484, 22.651], [4.999, 3.954, 22.841], [6.746, 3.635, 24.66], [3.423, 2.532, 20.273], [8.498, 9.209, 22.845], [5.059, 1.277, 20.376], [6.748, 5.073, 23.131], [10.25, 6.44, 24.603], [10.246, 1.191, 24.614], [3.382, 9.696, 17.009], [1.497, 9.204, 22.846], [10.201, 5.38, 21.018], [1.332, 8.169, 18.979], [1.497, 7.732, 24.234], [3.129, 0.104, 20.887], [3.002, 4.198, 19.158], [8.499, 3.959, 22.849], [10.141, 7.881, 20.89], [5.533, 3.146, 15.562], [6.76, 5.481, 21.069], [6.001, 1.008, 16.408], [5.006, 1.233, 22.654], [8.498, 6.487, 22.648], [3.245, 8.88, 24.665], [6.679, 2.519, 20.395], [3.124, 5.324, 20.967], [10.305, 2.698, 20.824], [8.52, 1.61, 20.568], [1.498, 2.485, 24.239], [8.365, 6.675, 20.514], [4.997, 7.733, 24.237], [6.8, 9.674, 17.026], [4.374, 8.34, 14.516], [10.25, 5.071, 23.131], [3.249, 6.438, 24.607], [1.502, 6.481, 22.649], [10.246, 8.882, 24.662], [3.248, 10.318, 23.136], [3.095, 9.253, 19.17], [6.747, 6.441, 24.606], [6.748, 8.882, 24.663], [8.499, 1.239, 22.654], [1.518, 1.526, 20.489], [1.5, 3.952, 22.845], [3.23, 7.919, 20.805], [3.249, 3.632, 24.662], [3.249, 5.07, 23.132], [8.497, 7.737, 24.233], [5.0, 2.487, 24.236], [3.251, 1.19, 24.606], [10.261, 9.319, 19.532], [1.494, 1.232, 22.656], [5.273, 5.403, 14.237], [5.097, 0.727, 14.265], [6.748, 10.324, 23.138], [10.233, 4.252, 19.342], [10.273, 0.148, 21.048], [4.937, 4.957, 19.246], [8.498, 2.486, 24.24], [8.67, 8.208, 18.708], [5.386, 1.747, 18.125], [6.752, 1.192, 24.614], [8.717, 0.228, 18.979], [4.021, 7.34, 18.635], [1.484, 6.818, 20.597], [1.324, 2.905, 18.8], [6.717, 3.593, 13.251], [8.512, 8.114, 16.246], [1.403, 5.472, 19.072], [7.131, 7.547, 14.534], [5.502, 6.6, 16.575], [10.049, 1.663, 17.145], [1.449, 6.163, 12.375], [5.529, 7.072, 14.855], [3.831, 6.358, 17.197], [6.765, 3.863, 18.222], [10.498, 5.285, 12.737], [2.612, 7.103, 16.146], [9.368, 5.799, 11.54], [5.013, 10.007, 19.278], [8.147, 8.137, 11.726], [3.397, 4.682, 17.212], [3.725, 2.838, 13.621], [7.707, 1.798, 16.504], [6.915, 0.052, 20.917], [9.941, 5.557, 14.411], [3.018, 8.739, 15.623]]}, "structure_after_r2SCAN": {"cell_angstrom": [10.5, 10.5, 30.0], "elements": "O O O O O O Si Si O Si Si O Si Si O O O Si O O O O O Si O Si O O O O O O Si O O Si Si Si O Si O O O O Si O O O Si O O Si Si Si O Si O O O Si O Si O O O Si O O O Si O O O Hf O Hf O O Hf O O O O O Hf Hf O O O O O O Hf O Hf O O O O Hf O O O O O O Hf Hf Hf Hf O O Hf O O O Hf Hf O O O Hf O O O Hf Hf Hf O Hf O O O Hf Hf O O Hf O O O O O Hf O O Ac O O O Ac O Ge Ge Ac Ge O O O O O Ac O O O Ge", "tags": "0100101101011100000011111000011001011101100101010000111000100011111111112112211222121222121121121111222111121211222221222121222221211211121121111111111111111111111111", "positions_angstrom": [[6.141, 8.973, 7.631], [8.269, 3.276, 18.587], [9.391, 1.949, 9.39], [10.166, 5.298, 6.584], [1.008, 7.582, 10.07], [6.963, 2.756, 8.743], [8.329, 3.189, 9.501], [-0.042, 10.232, 14.338], [1.742, 6.793, 5.812], [4.342, 8.7, 10.803], [8.683, 5.002, 7.191], [8.834, 0.233, 11.428], [5.982, 4.507, 14.471], [6.288, 3.192, 11.646], [5.403, 3.307, 6.785], [3.148, 7.397, 7.989], [1.824, 9.548, 8.314], [3.17, 6.574, 6.585], [3.683, 3.306, 8.763], [4.172, 9.455, 9.38], [5.168, 7.434, 10.306], [5.846, 1.629, 11.744], [7.565, 6.983, 9.426], [3.478, 3.882, 10.328], [3.057, 7.966, 11.457], [0.199, 6.823, 6.335], [8.494, 9.266, 6.907], [4.538, 7.1, 5.856], [6.724, 8.22, 5.335], [0.06, 3.703, 12.47], [9.511, 4.735, 16.686], [7.877, 6.436, 6.969], [0.592, 8.653, 8.901], [7.298, 5.066, 15.273], [10.077, 9.801, 9.384], [9.031, 0.408, 9.848], [2.091, 6.754, 10.975], [5.637, 0.386, 12.783], [7.638, 0.006, 9.145], [8.026, 6.795, 10.997], [5.024, 3.948, 10.953], [3.407, 5.007, 6.836], [8.854, 4.558, 8.764], [2.698, 2.991, 11.379], [5.357, 8.448, 6.274], [8.026, 5.995, 18.637], [4.016, 9.436, 6.616], [1.214, 2.844, 14.737], [8.147, 7.855, 6.125], [7.968, 3.675, 6.505], [6.979, 1.038, 6.797], [7.304, 10.127, 7.618], [-0.061, 2.724, 13.772], [6.098, 6.273, 9.787], [7.083, 10.299, 13.257], [4.506, 4.257, 7.752], [0.11, 7.644, 7.737], [5.345, 5.358, 8.665], [1.51, 9.8, 14.26], [3.329, 9.028, 8.064], [9.567, 7.525, 5.357], [6.842, 2.643, 7.133], [7.783, 3.328, 11.013], [9.473, 9.19, 13.528], [4.936, 9.721, 11.891], [8.309, 9.601, 12.459], [2.848, 5.446, 10.308], [9.84, 10.228, 15.832], [6.757, 5.771, 11.25], [8.922, 4.75, 15.226], [-0.262, 1.142, 13.531], [9.12, 3.259, 14.57], [9.644, 4.184, 24.403], [6.386, 9.97, 18.895], [0.724, 0.686, 18.7], [9.643, 10.874, 22.877], [4.393, 9.756, 22.59], [5.98, 8.289, 19.891], [4.345, 7.043, 20.245], [4.392, 7.034, 22.391], [4.394, 4.504, 22.581], [6.141, 4.185, 24.4], [2.865, 3.013, 20.006], [7.893, 9.759, 22.584], [4.508, 1.765, 20.113], [6.143, 5.623, 22.871], [9.645, 6.99, 24.342], [9.641, 1.741, 24.354], [2.876, 10.148, 16.76], [0.892, 9.754, 22.586], [9.576, 5.899, 20.743], [0.738, 8.654, 18.735], [0.892, 8.282, 23.974], [2.524, 0.611, 20.644], [2.403, 4.678, 18.945], [7.894, 4.509, 22.588], [9.578, 8.398, 20.693], [5.1, 3.516, 15.397], [6.177, 5.989, 20.786], [5.622, 1.335, 16.193], [4.4, 1.783, 22.393], [7.893, 7.036, 22.388], [2.64, 9.43, 24.404], [6.098, 3.045, 20.162], [2.531, 5.838, 20.718], [9.708, 3.221, 20.591], [7.928, 2.132, 20.302], [0.893, 3.035, 23.979], [7.788, 7.168, 20.244], [4.392, 8.283, 23.977], [6.3, 10.006, 16.824], [4.075, 8.658, 14.399], [9.645, 5.621, 22.871], [2.643, 6.987, 24.346], [0.897, 7.031, 22.388], [9.641, 9.431, 24.401], [2.643, 10.868, 22.876], [2.516, 9.748, 18.902], [6.142, 6.991, 24.345], [6.143, 9.432, 24.403], [7.894, 1.789, 22.393], [0.937, 2.024, 20.257], [0.895, 4.502, 22.584], [2.646, 8.419, 20.518], [2.644, 4.182, 24.401], [2.644, 5.62, 22.871], [7.892, 8.286, 23.973], [4.394, 3.037, 23.975], [2.645, 1.74, 24.346], [9.685, 9.816, 19.336], [0.889, 1.782, 22.396], [4.965, 5.688, 13.924], [4.854, 0.979, 14.092], [6.143, 10.874, 22.878], [9.639, 4.738, 19.076], [9.703, 0.681, 20.803], [4.322, 5.483, 18.963], [7.893, 3.036, 23.98], [8.095, 8.677, 18.58], [4.989, 2.103, 17.913], [6.147, 1.742, 24.353], [8.148, 0.697, 18.764], [3.475, 7.826, 18.338], [0.894, 7.318, 20.333], [0.743, 3.379, 18.597], [6.43, 3.672, 13.177], [8.153, 8.373, 16.156], [0.811, 5.958, 18.822], [6.773, 7.791, 14.426], [5.014, 6.761, 16.372], [9.663, 2.05, 16.953], [1.4, 6.183, 12.359], [5.162, 7.317, 14.685], [3.324, 6.708, 16.994], [6.186, 4.351, 17.956], [10.353, 5.445, 12.609], [2.169, 7.479, 15.883], [9.4, 6.043, 11.303], [4.42, 10.45, 19.083], [7.938, 8.237, 11.7], [2.778, 5.057, 16.98], [3.279, 3.036, 13.656], [7.312, 2.102, 16.216], [6.319, 0.581, 20.669], [9.611, 5.816, 14.167], [2.664, 9.097, 15.411]]}, "run_times": ["melt and quench of 2 cells with the learned potential PET-MAD, 64 runs (166 atoms): 2,563 to 6,130 s each on 4 vCPUs (AMD EPYC, Intel Xeon).", "r²SCAN relaxation, 128 runs (166 atoms): 280 to 3,673 s each on 16 vCPUs (AMD EPYC, Intel Xeon).", "HSE06 single point, 4 runs (166 atoms): 729 to 1,142 s each on 16 vCPUs (AMD EPYC)."]}